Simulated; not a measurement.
{"formula": "Y3IrO7", "space_group": "Cmcm", "property": "phonon spectrum", "method": {"name": "harmonic phonons by finite displacements in r²SCAN", "program": "Our DFT code for the forces and phonopy 4.13 for the interpolation, with our own scripts for the force constants and sums", "known_error": "In our tests of r²SCAN, 11 of 136 crystals with a measured structure had an imaginary mode, and in 7 crystals whose lowest mode was at 20i to 73i cm⁻¹, VASP's lay within 9 cm⁻¹ of it."}, "notes": ["The force constants are from frozen waves at 8 distinct wavevectors, on a superlattice that is at least 12 Å across.", "Its magnetic state has less symmetry than its space group, as has any distortion that comes with it, which can split modes, and where it makes two kinds of one named point, the softer is listed.", "The LO–TO splitting is from Born charges and ε∞ found by perturbation theory in our DFT code with PBEsol+U, on the crystal as relaxed in PBEsol+U, with a U of 2.5 eV on Ir, so the longitudinal modes and the highest frequency are less sure than the rest.", "The zone's boundary is listed only where a wave doubles the cell.", "The dispersion's lines are in the reciprocal axes of the conventional cell, and run from Γ up to the wave that doubles the primitive cell. A point with * is interpolated, which is least sure for the lowest branches, and can make a real mode imaginary. At ζ = 0 the longitudinal modes have their shift for that direction. The moments make some equivalent directions unlike. Each line is only one of those, and its indices don't say which.", "A negative frequency is an imaginary one.", "Wavevectors q are in the reciprocal axes of the conventional cell. After ≡ comes the shortest equivalent one.", "The values leave out spin–orbit coupling.", "The remaining notes are on the crystal's structure and ground state.", "The magnetic orders were compared without spin–orbit coupling, which is strong on Ir, and can change which is lowest.", "r²SCAN can choose the wrong magnetic order, or give one to a crystal that really has none."], "caution": "Some of these results are doubtful; see the notes after them.", "values": {"has_imaginary_modes": true, "most_imaginary_frequency_cm-1": -76, "most_imaginary_at": "q = (1/2, 1/2, 0)", "highest_frequency_cm-1": 745, "optical_frequencies_at_gamma_cm-1": [24, 41, 101, 106, 116, 117, 131, 143, 149, 151, 153, 157, 168, 174, 177, 190, 204, 208, 215, 217, 233, 237, 241, 243, 256, 294, 311, 323, 323, 326, 331, 339, 343, 347, 349, 359, 360, 373, 373, 384, 386, 395, 408, 427, 437, 455, 469, 474, 477, 489, 508, 515, 534, 541, 550, 581, 585, 625, 650, 664, 673, 727, 745], "frequencies_at_zone_boundary_cm-1": {"q = (1/2, 1/2, 0)": [-76, 62, 75, 84, 91, 92, 100, 116, 132, 134, 139, 143, 146, 153, 153, 162, 167, 180, 203, 204, 207, 217, 225, 228, 249, 264, 269, 270, 277, 281, 298, 309, 314, 331, 341, 345, 348, 352, 360, 366, 376, 377, 386, 397, 402, 429, 432, 439, 443, 455, 473, 490, 504, 510, 527, 538, 550, 568, 603, 631, 638, 651, 676, 711, 733, 743], "q = (1, 0, 0) ≡ (0, 1, 0)": [-64, 29, 55, 103, 103, 116, 118, 118, 122, 123, 126, 127, 130, 138, 159, 165, 168, 168, 182, 183, 192, 218, 231, 237, 242, 249, 255, 264, 281, 294, 298, 300, 315, 317, 321, 327, 333, 351, 368, 378, 381, 385, 389, 406, 408, 408, 416, 443, 460, 467, 474, 485, 486, 495, 519, 538, 559, 592, 606, 633, 648, 677, 684, 702, 722, 743], "q = (1/2, 1/2, 1/2)": [12, 12, 84, 84, 97, 97, 103, 103, 126, 126, 152, 152, 158, 158, 171, 171, 185, 185, 197, 197, 204, 204, 221, 221, 232, 232, 269, 269, 280, 280, 304, 304, 329, 329, 334, 334, 343, 343, 353, 353, 394, 394, 400, 400, 409, 409, 436, 436, 461, 461, 479, 479, 488, 488, 530, 530, 573, 573, 606, 606, 662, 662, 670, 670, 736, 736], "q = (0, 0, 1/2)": [35, 35, 75, 75, 84, 84, 120, 120, 126, 126, 146, 146, 158, 158, 165, 165, 186, 186, 202, 202, 206, 206, 215, 215, 221, 221, 275, 275, 279, 279, 320, 320, 344, 344, 348, 348, 352, 352, 360, 360, 363, 363, 399, 399, 413, 413, 440, 440, 454, 454, 484, 484, 497, 497, 525, 525, 565, 565, 581, 581, 632, 632, 681, 681, 737, 737], "q = (1, 0, 1/2) ≡ (0, 1, 1/2)": [37, 37, 97, 97, 109, 109, 113, 113, 131, 131, 133, 133, 143, 143, 164, 164, 170, 170, 196, 196, 206, 206, 218, 218, 251, 251, 269, 269, 282, 282, 294, 294, 307, 307, 323, 323, 360, 360, 366, 366, 381, 381, 389, 389, 410, 410, 425, 425, 452, 452, 480, 480, 492, 492, 534, 534, 561, 561, 643, 643, 651, 651, 684, 684, 737, 737]}, "dispersion_cm-1": {"(ζ, 0, 0)": {"ζ = 0": [0, 0, 0, 24, 79, 101, 106, 116, 117, 131, 143, 149, 151, 153, 168, 169, 174, 190, 203, 208, 212, 215, 218, 233, 237, 241, 243, 256, 294, 312, 323, 326, 329, 331, 339, 343, 347, 349, 359, 368, 373, 373, 384, 385, 395, 426, 437, 447, 455, 469, 477, 489, 504, 508, 534, 541, 549, 560, 581, 585, 650, 664, 668, 673, 727, 745], "ζ = 1/2*": [-75, 60, 72, 75, 87, 90, 107, 114, 118, 129, 134, 137, 146, 154, 159, 166, 171, 196, 199, 209, 217, 218, 223, 227, 237, 253, 261, 264, 274, 279, 298, 314, 317, 336, 337, 341, 350, 355, 362, 368, 371, 387, 392, 394, 397, 423, 430, 441, 451, 453, 476, 489, 498, 499, 541, 547, 559, 565, 599, 615, 658, 671, 675, 686, 724, 744], "ζ = 1": [-64, 29, 55, 103, 103, 116, 118, 118, 122, 123, 126, 127, 130, 138, 159, 165, 168, 168, 182, 183, 192, 218, 231, 237, 242, 249, 255, 264, 281, 294, 298, 300, 315, 317, 321, 327, 333, 351, 368, 378, 381, 385, 389, 406, 408, 408, 416, 443, 460, 467, 474, 485, 486, 495, 519, 538, 559, 592, 606, 633, 648, 677, 684, 702, 722, 743]}, "(0, ζ, 0)": {"ζ = 0": [0, 0, 0, 24, 41, 101, 106, 116, 117, 131, 143, 149, 151, 153, 157, 168, 174, 177, 190, 206, 208, 215, 229, 237, 239, 241, 250, 256, 294, 317, 323, 324, 331, 339, 343, 347, 349, 359, 359, 373, 373, 384, 385, 386, 395, 409, 437, 455, 464, 470, 477, 478, 489, 508, 515, 534, 541, 568, 581, 620, 650, 664, 668, 673, 727, 745], "ζ = 1/2*": [-45, 24, 58, 58, 89, 99, 112, 118, 126, 127, 133, 137, 148, 152, 160, 161, 161, 170, 199, 204, 213, 222, 222, 231, 240, 247, 250, 276, 297, 300, 301, 312, 324, 326, 328, 336, 338, 362, 363, 370, 379, 381, 383, 388, 402, 408, 429, 451, 465, 468, 479, 482, 487, 494, 513, 544, 559, 562, 608, 611, 658, 669, 675, 689, 725, 744], "ζ = 1": [-64, 29, 55, 103, 103, 116, 118, 118, 122, 123, 126, 127, 130, 138, 159, 165, 168, 168, 182, 183, 192, 218, 231, 237, 242, 249, 255, 264, 281, 294, 298, 300, 315, 317, 321, 327, 333, 351, 368, 378, 381, 385, 389, 406, 408, 408, 416, 443, 460, 467, 474, 485, 486, 495, 519, 538, 559, 592, 606, 633, 648, 677, 684, 702, 722, 743]}, "(0, 0, ζ)": {"ζ = 0": [0, 0, 0, 24, 41, 101, 106, 116, 119, 131, 145, 150, 151, 153, 157, 168, 174, 177, 190, 204, 208, 217, 217, 233, 237, 241, 243, 256, 311, 323, 323, 326, 331, 335, 339, 347, 349, 358, 360, 361, 373, 373, 384, 385, 408, 427, 437, 449, 455, 469, 474, 477, 489, 508, 515, 541, 550, 558, 585, 586, 625, 650, 664, 706, 727, 745], "ζ = 1/4*": [28, 35, 42, 45, 78, 92, 111, 120, 128, 128, 133, 137, 157, 159, 162, 173, 178, 192, 193, 197, 209, 211, 214, 221, 230, 237, 254, 258, 300, 308, 319, 325, 335, 340, 343, 350, 352, 355, 357, 357, 368, 375, 387, 390, 405, 427, 437, 452, 452, 462, 464, 490, 490, 504, 530, 536, 549, 560, 582, 586, 626, 644, 668, 697, 731, 743], "ζ = 1/2": [35, 35, 75, 75, 84, 84, 120, 120, 126, 126, 146, 146, 158, 158, 165, 165, 186, 186, 202, 202, 206, 206, 215, 215, 221, 221, 275, 275, 279, 279, 320, 320, 344, 344, 348, 348, 352, 352, 360, 360, 363, 363, 399, 399, 413, 413, 440, 440, 454, 454, 484, 484, 497, 497, 525, 525, 565, 565, 581, 581, 632, 632, 681, 681, 737, 737]}}, "density_of_states": {"bin_width_cm-1": 40, "percent_of_modes": [1, 3, 7, 9, 8, 9, 6, 6, 9, 8, 5, 5, 5, 4, 3, 2, 4, 2, 3], "percent_imaginary": 0.7}, "mean_frequency_cm-1": null, "zero_point_energy_meV_per_atom": null, "vibrational_entropy_J_per_K_mol_atoms": null, "isochoric_heat_capacity_J_per_K_mol_atoms": null}, "structure": {"cell": {"a": 7.414, "b": 10.44, "c": 7.356}, "sites": [["Y", "4a", 0, 0, 0], ["Y", "8g", 0.2339, 0.2663, 0.25], ["Ir", "4b", 0, 0.5, 0], ["O", "4c", 0, 0.1365, 0.25], ["O", "4c", 0, 0.4286, 0.25], ["O", "4c", 0, 0.8685, 0.25], ["O", "16h", 0.1974, 0.3771, 0.5275]], "relaxed_in": "r²SCAN", "starting_structure": "a calculated one from the Alexandria database"}, "ground_state": {"method": "r²SCAN", "program": "our DFT code", "energy_above_hull_meV_per_atom": 0, "magnetic_order": "antiferromagnetic"}, "notes_on_the_results": {"notes": ["There are imaginary modes at 3 of the 8 wavevectors that were calculated. The lowest calculated mode is 76i cm⁻¹ at q = (1/2, 1/2, 0). It has 55% of its kinetic energy on O and 45% on Y. O moves furthest. So the crystal would distort at 0 K, unless zero-point motion prevents it. Heat can make such a structure stable, which harmonic phonons can't show.", "The optical frequencies at Γ are without the shift of the longitudinal modes, which takes none above the highest.", "The sums over the modes don't count as values, since they need every mode to be real. With every imaginary mode, which is 0.7% of all, taken as a real one of the same size, the sums over the zone give a mean frequency of 334 cm⁻¹, a zero-point energy of 62.0 meV per atom, and at 298 K an entropy of 21.0 and a heat capacity of 19.6 J/(K·mol of atoms).", "The forces are those of its calculated antiferromagnetic order at 0 K.", "The remaining notes are on the crystal's structure and ground state.", "The crystal's relaxation began in space group C222_1 with 22 atoms in the primitive cell, and ended within 0.03 Å of the higher symmetry of space group Cmcm.", "Learned potentials relaxed some other structures of this formula and put them higher, and DFT didn't calculate them, so one may still be lower.", "In its magnetic order, a distortion strains the crystal by up to 0.6% and shifts atoms by up to 0.04 Å, which is averaged out in the structure that is given.", "Without a U, the gap in r²SCAN of a compound with moments on an open d shell can be several times too narrow.", "By the formula's charges, its Ir has four 5d electrons, and in an octahedron spin–orbit coupling usually leaves such an ion with no moment (J = 0). So the real crystal may well have no moments on Ir, and no order of them. In our tests K₂OsBr₆ and Ba₂YIrO₆ kept their moments even with the coupling, though both are really non-magnetic (Warzanowski et al., doi:10.1103/PhysRevB.108.125120, 2023; and Hammerath et al., arXiv:1707.06027, 2017)."]}, "run_times": {"this_property": ["Our DFT code, r²SCAN single point, 173 runs (spin-polarised): from 95 s (44 atoms, 128 k-points) to 11 min (88 atoms, 64 k-points) on 16 vCPUs (AMD EPYC), summing to 18 h.", "Our DFT code, PBEsol+U single point, 4 runs (44 atoms, spin-polarised): from 17 s (24 k-points) to 80 s (96 k-points) on 16 vCPUs (AMD EPYC), summing to 2.7 min.", "Our DFT code, PBEsol+U search for the lowest filling of the orbitals (44 atoms, 4 k-points, spin-polarised, light settings): 1.9 min on 4 vCPUs (AMD EPYC).", "Our DFT code, PBEsol+U relaxation (44 atoms, 36 k-points, spin-polarised, 7 steps): 67 s on 16 vCPUs (AMD EPYC).", "Our DFT code, PBEsol+U single point with band energies, 3 runs (44 atoms, 72 k-points, spin-polarised): from 47 s (bands at 10 k-points) to 97 s (bands at 90 k-points) on 16 vCPUs (AMD EPYC), summing to 3.6 min.", "Our DFT code, PBEsol+U DFPT permittivity and Born charges with their ground state (44 atoms, 72 k-points, 192-point k-mesh for the field's response in a reduced basis, spin-polarised): 26 min on 32 vCPUs (Intel Xeon).", "phonopy, phonon spectrum and thermal properties from given force constants (22 atoms): 7 s on 4 vCPUs (AMD EPYC).", "phonopy, phonon density of states from given force constants (22 atoms): 3 s on 4 vCPUs (AMD EPYC).", "phonopy, phonon dispersion from given force constants (22 atoms): 1 s on 4 vCPUs (AMD EPYC).", "Together these used 306 vCPU-hours."]}}